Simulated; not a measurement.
{"formula": "Fr4PuO5", "space_group": "I4", "property": "altermagnetism and spin splitting", "method": {"name": "r²SCAN+U (U = 1 eV on Pu)", "program": "dft", "known_error": "Its classing of a given order agreed with a second analysis for all 137 antiferromagnets in our tests, so it is as sure as the calculated order and structure."}, "notes": ["The values leave out spin–orbit coupling.", "The remaining notes are on the crystal's structure and ground state.", "Nearly all the compounds of Fr from which the hull is built are copies of like elements' compounds, so a missing competing phase is likelier than usual.", "The moments on plutonium are the spins alone, without the orbital moment, which opposes the spin and is usually as large or larger. The real moments on plutonium, and their order, may be quite different, or they may vanish.", "r²SCAN+U can choose the wrong magnetic order, or give one to a crystal that really has none."], "structure": {"cell": {"a": 9.169, "c": 6.166}, "sites": [["Fr", "8c", 0.0969, 0.2971, 0], ["Pu", "2a", 0, 0, 0.4735], ["O", "2a", 0, 0, 0.1373], ["O", "8c", 0.0729, 0.2046, 0.5014]], "relaxed_in": "r²SCAN+U (U = 1 eV on Pu)", "starting_structure": "a guess, made by putting other elements into another crystal's structure, with its cell estimated from like compounds, by learned potentials and a fit to DFT's volumes"}, "values": {"is_altermagnet": false, "largest_spin_moment_within_a_sphere_μB": 1.97}, "ground_state": {"method": "r²SCAN+U", "program": "dft", "energy_above_hull_meV_per_atom": 8, "magnetic_order": "antiferromagnetic"}, "notes_on_the_results": {"notes": ["In the calculated order, spins are opposed in all of the Pu–Pu pairs at 6.17 Å and in half at 7.18 Å. The real crystal's pattern can be another.", "It isn't an altermagnet, since a translation takes one spin's atoms to the other's, which makes the two spins' bands the same at every k-point. None of the orders that were searched is one."]}}